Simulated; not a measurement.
{"formula": "NbPd2Ge3", "space_group": "Pmc2_1", "property": "electric field gradients and quadrupole couplings", "method": {"name": "r²SCAN", "program": "our DFT code", "known_error": "In our tests on 74 crystals, 83 quadrupole couplings of various elements lay typically 10% from the measured ones, and within 25% four times in five, though small ones can be far off."}, "notes": ["The gradients are for atoms at rest. Vzz is the tensor's principal value of largest size. A coupling is the size of eQVzz/h, for the isotope's tabulated quadrupole moment Q (Stone, IAEA, INDC(NDS)-0833, 2021). A site's number counts its element's sites in the structure's order."], "caution": "Some of these results are doubtful; see the notes after them.", "values": {"sites": {"Nb": {"Vzz_1e21_V_per_m2": 1.81, "asymmetry": 0.73, "Vzz_axis": "at 45° to its shortest bond (to Ge)", "isotope": "93Nb", "quadrupole_coupling_size_MHz": 14.0, "highest_NQR_line_MHz": 2.22}, "Pd1": {"Vzz_1e21_V_per_m2": 5.11, "asymmetry": 0.35, "isotope": "105Pd", "quadrupole_coupling_size_MHz": 81.6, "highest_NQR_line_MHz": 23.9}, "Pd2": {"Vzz_1e21_V_per_m2": 2.94, "asymmetry": 0.47, "isotope": "105Pd", "quadrupole_coupling_size_MHz": 46.9, "highest_NQR_line_MHz": 13.5}, "Ge1": {"Vzz_1e21_V_per_m2": -6.11, "asymmetry": 0.83, "isotope": "73Ge", "quadrupole_coupling_size_MHz": 28.9, "highest_NQR_line_MHz": 4.54}, "Ge2": {"Vzz_1e21_V_per_m2": 15.5, "asymmetry": 0.61, "isotope": "73Ge", "quadrupole_coupling_size_MHz": 73.4, "highest_NQR_line_MHz": 11.9}, "Ge3": {"Vzz_1e21_V_per_m2": 9.56, "asymmetry": 0.58, "isotope": "73Ge", "quadrupole_coupling_size_MHz": 45.3, "highest_NQR_line_MHz": 7.34}}}, "structure": {"cell": {"a": 3.64, "b": 9.511, "c": 5.687}, "sites": [["Nb", "2a", 0, 0.1059, 0], ["Pd", "2a", 0, 0.2145, 0.4967], ["Pd", "2b", 0.5, 0.4619, 0.5154], ["Ge", "2a", 0, 0.3828, 0.8346], ["Ge", "2b", 0.5, 0.062, 0.677], ["Ge", "2b", 0.5, 0.2815, 0.1945]], "relaxed_in": "r²SCAN", "starting_structure": "a calculated one from the Alexandria database"}, "ground_state": {"method": "r²SCAN", "program": "our DFT code", "energy_above_hull_meV_per_atom": 26, "magnetic_order": "none"}, "notes_on_the_results": {"notes": ["By Löwdin's projections, Nb's d orbitals hold 4.48 electrons, and dxy + dx²−y² − (dxz + dyz)/2 − dz² is +0.09, with z along the axis of Vzz. These counts move charge from anions to cations, so they compare only between sites with like neighbours, and to about 0.03 electron. A positive imbalance makes Vzz more positive, but uneven p orbitals, which aren't counted, often outweigh it.", "The gradient at Pd1 and Pd2 is what is left of large parts that cancel. In our repeats of gradients over 0.3 × 10²¹ V/m² that passed our other checks, our DFT code's and VASP's sizes differed by over a quarter at 3 of 36 sites of Pd and 12 of 55 of Pt.", "At Pd1, Pd2, Ge1, Ge2 and Ge3, a coarser mesh of k-points may change the gradient by up to a quarter, or by 0.04 × 10²¹ V/m² where it is small.", "Where the asymmetry is near 1, Vzz's sign and axis say little."]}, "run_times": {"this_property": ["Our DFT code, r²SCAN single point with electric field gradients, 2 runs (12 atoms): 10 s (462 k-points) and 56 s (960 k-points) on 16 vCPUs.", "Our DFT code, r²SCAN single point (12 atoms, 462 k-points): 39 s on 16 vCPUs (Intel Xeon).", "Together these used 28 vCPU-minutes."]}}